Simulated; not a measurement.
{"material": "amorphous As₂₉Ge₂₈S₃₀Se₁₃", "family": "infrared chalcogenide glasses", "design": {"base": "As", "second": "Ge", "second_percent": 28, "third": "S", "third_percent": 30, "fourth": "Se", "fourth_percent": 13}, "nominal_atomic_percent": {"As": 29.0, "Ge": 28.0, "S": 30.0, "Se": 13.0}, "method": "One cell of this glass, which learned potentials quenched from the melt and DFT then relaxed. One cell's values scatter about the glass's. The melts were cooled under a load, which was chosen to bring six trial glasses near their measured densities. So fast a quench leaves more disorder than a real glass has, and the composition may really crystallise or unmix. VASP then calculated the cells in r²SCAN+rVV10 at one k-point, without spin. A cell counts as relaxed if no force is over 0.15 eV/Å. A learned potential proposes how the ions follow a strain or a field, and directions in which it slides are pinned. That can leave one cell's modulus a fifth too high. The moduli are Voigt's averages, an upper bound. Neighbours are counted within 0.4 Å of the sum of their covalent radii but not across four-membered rings, and their means are over the atoms. The mean bond length averages each kind of bond's median. The formation energy is from the elements' crystals and molecules, whose runs had their own cutoff and k-meshes, with no correction. The electrons' responses are plain r²SCAN's. The spectrum is of independent electrons on a finer mesh, with the empty bands raised by HSE06's shift. Tauc's line is fitted where α is 100,000 to 400,000 per cm. The index is at 1550 nm, from that spectrum alone. The index leaves out the defects' absorption, below the Tauc gap or under 0.25 eV in r²SCAN. A nearly gapless cell's index can be a fifth from the others'.", "check_against_measurements": {"summary": "Against measurements on chalcogenide films and glasses, this method's mean error, and its root-mean-square error in a change, were: density 3% low and 4% (32 cases, and 1 with no value); Young's modulus 14% low and 20% (32 cases); index 7% high and 11% (18 cases); dielectric constant κ 4% high and 24% (8 cases, and 2 with no value); Tauc gap 22% low and 29% (27 cases). Over amorphous materials of all sorts, they were 1% high and 2% for 50 bond lengths, and 1% high and 13% for 53 coordination numbers. Between like materials the Tauc gap did no better than predicting no change. There were too few cases to judge dielectric constant κ. No formation energy or thermal conductivity was compared.", "properties": {"density": {"bar": "met", "least_change_taken_as_resolved": "10%"}, "Young's modulus": {"bar": "missed, with an error in a change of 20%, against a bar of 13% and 44% for predicting no change", "least_change_taken_as_resolved": "22%"}, "refractive index": {"bar": "missed, with an error in a change of 11%, against a bar of 3.5% and 22% for predicting no change", "least_change_taken_as_resolved": "13%"}, "mean bond length": {"bar": "missed, with an error in a change of 2.7% among films, against a bar of 2% and 22% for predicting no change", "least_change_taken_as_resolved": "4%"}, "mean coordination number": {"bar": "missed, with an error in a change of 13% (15% among films), against a bar of 10% and 69% for predicting no change", "least_change_taken_as_resolved": "17%"}}, "failed": {"Tauc gap, between like materials": "an error in a change of 29%, against a bar of 9% and 24% for predicting no change"}}, "atoms_in_the_cell": {"As": 28, "Ge": 27, "S": 29, "Se": 13}, "density_g_per_cm3": 3.972, "youngs_modulus_gpa": 26.71, "mean_coordination": 2.845, "mean_bond_length_angstrom": 2.369, "formation_energy_ev_per_atom": -0.129, "static_dielectric_constant": 11.882, "refractive_index": 2.976, "tauc_gap_ev": 0.916, "bulk_modulus_gpa": 18.294, "shear_modulus_gpa": 10.628, "electronic_dielectric_constant": 8.204, "hse06_gap_between_levels_at_gamma_ev": 1.038, "failures": [], "structure_from_the_learned_potential": {"cubic_cell_side_angstrom": 13.552, "positions_angstrom": {"As": [[9.176, 5.659, 12.435], [1.679, 3.621, 3.064], [8.074, 9.111, 12.347], [0.423, 2.691, 11.691], [7.463, 13.162, 0.285], [12.555, 0.794, 12.299], [7.216, 6.924, 11.445], [12.237, 4.302, 12.411], [4.747, 2.044, 2.31], [7.877, 4.502, 8.846], [12.824, 1.38, 1.18], [5.587, 5.02, 9.55], [8.459, 6.904, 9.279], [10.126, 9.083, 10.978], [5.593, 8.957, 9.206], [10.798, 3.428, 10.578], [2.651, 2.451, 1.141], [12.425, 12.623, 10.33], [3.177, 4.441, 13.295], [5.499, 5.113, 0.323], [0.333, 0.581, 9.023], [3.409, 5.391, 3.346], [11.493, 5.91, 3.724], [5.535, 4.349, 2.644], [11.171, 3.255, 0.918], [10.199, 1.482, 11.9], [12.961, 2.87, 9.459], [10.548, 6.662, 10.643]], "Ge": [[4.408, 3.345, 8.175], [3.798, 11.608, 12.556], [3.455, 8.74, 10.336], [0.865, 11.073, 0.94], [6.271, 11.112, 5.293], [12.365, 6.112, 7.003], [5.89, 11.952, 1.834], [4.551, 11.047, 8.023], [0.062, 2.495, 5.974], [10.645, 3.899, 4.942], [2.05, 5.954, 8.629], [5.908, 1.576, 0.208], [7.166, 4.629, 6.434], [5.244, 6.933, 7.862], [9.281, 7.598, 0.34], [9.361, 12.552, 3.328], [5.312, 0.453, 10.503], [11.692, 9.624, 12.852], [6.806, 0.786, 7.299], [13.424, 10.236, 3.823], [0.749, 11.055, 10.794], [11.885, 9.568, 6.235], [9.077, 10.259, 8.758], [11.678, 13.008, 2.246], [9.363, 0.324, 9.887], [7.853, 9.358, 2.808], [11.086, 13.181, 6.286]], "S": [[13.475, 6.542, 8.872], [5.576, 11.908, 11.19], [4.317, 1.619, 12.051], [1.901, 9.976, 9.188], [8.359, 7.233, 2.365], [2.756, 6.627, 10.648], [0.78, 9.091, 2.221], [11.226, 9.952, 4.148], [8.001, 9.726, 5.006], [2.227, 3.714, 8.498], [8.826, 11.833, 10.449], [6.943, 11.892, 7.351], [11.796, 2.053, 4.423], [3.812, 12.463, 1.074], [9.048, 10.852, 1.71], [10.821, 7.734, 6.88], [12.028, 11.684, 0.202], [6.634, 6.784, 6.098], [12.305, 5.015, 1.84], [9.824, 0.963, 7.791], [0.227, 12.369, 3.186], [2.019, 12.649, 11.738], [8.675, 0.705, 1.793], [6.209, 12.863, 3.904], [0.276, 9.321, 12.196], [7.253, 1.366, 9.722], [0.532, 9.718, 5.906], [11.417, 8.084, 0.832], [13.362, 0.162, 6.845]], "Se": [[2.6, 6.223, 1.238], [7.135, 3.491, 13.132], [3.692, 9.261, 12.666], [0.037, 5.861, 5.006], [8.334, 3.496, 4.663], [2.036, 1.854, 4.629], [4.257, 0.812, 8.37], [5.635, 9.617, 2.057], [10.89, 4.304, 7.289], [4.202, 10.172, 5.699], [3.077, 6.985, 6.822], [5.138, 3.384, 5.933], [11.365, 11.158, 7.974]]}}, "structure_relaxed_by_dft": {"cubic_cell_side_angstrom": 13.599, "positions_angstrom": {"As": [[9.187, 5.674, 12.432], [1.505, 3.678, 2.872], [8.174, 9.139, 12.294], [0.333, 2.866, 11.975], [7.512, 13.269, 0.351], [12.904, 0.745, 12.636], [7.214, 6.968, 11.469], [11.987, 4.322, 12.598], [4.641, 2.08, 2.347], [7.858, 4.486, 8.793], [12.807, 1.55, 1.4], [5.579, 5.017, 9.548], [8.428, 6.902, 9.278], [10.233, 9.048, 10.934], [5.625, 8.935, 9.214], [10.684, 3.187, 10.832], [2.628, 2.477, 1.045], [12.52, 12.606, 10.241], [3.295, 4.421, 13.217], [5.54, 5.161, 0.395], [0.334, 0.699, 9.188], [3.195, 5.484, 3.204], [11.387, 5.976, 3.91], [5.37, 4.405, 2.723], [11.031, 3.279, 1.098], [10.449, 1.174, 12.155], [12.917, 2.931, 9.724], [10.546, 6.595, 10.596]], "Ge": [[4.39, 3.316, 8.241], [3.849, 11.64, 12.551], [3.464, 8.757, 10.3], [0.835, 11.246, 0.842], [6.323, 11.201, 5.306], [12.347, 6.122, 7.085], [5.879, 12.037, 1.823], [4.708, 11.121, 8.108], [13.59, 2.621, 5.986], [10.559, 3.924, 5.083], [2.023, 5.946, 8.645], [5.936, 1.615, 0.302], [7.1, 4.651, 6.412], [5.204, 6.931, 7.85], [9.383, 7.63, 0.267], [9.394, 12.591, 3.356], [5.489, 0.453, 10.62], [11.783, 9.728, 12.782], [7.109, 0.825, 7.481], [13.445, 10.167, 3.681], [0.816, 11.122, 10.678], [11.759, 9.633, 6.076], [9.447, 10.269, 8.714], [11.716, 13.079, 2.273], [9.628, 0.131, 10.063], [7.891, 9.434, 2.752], [11.325, 13.158, 6.448]], "S": [[13.51, 6.567, 8.929], [5.748, 11.956, 11.374], [4.434, 1.648, 12.115], [1.965, 9.974, 9.094], [8.444, 7.312, 2.296], [2.782, 6.635, 10.648], [0.89, 9.205, 2.018], [11.264, 9.789, 3.844], [8.018, 9.757, 4.965], [2.184, 3.696, 8.544], [8.866, 11.726, 10.454], [7.056, 11.946, 7.356], [11.663, 2.072, 4.549], [3.773, 12.473, 1.037], [9.07, 10.948, 1.659], [10.802, 7.702, 6.891], [11.973, 11.755, 0.144], [6.568, 6.812, 6.071], [12.041, 5.174, 1.948], [9.95, 0.854, 7.951], [0.182, 12.361, 3.131], [2.177, 12.699, 11.56], [8.646, 0.772, 1.928], [6.176, 12.942, 3.904], [0.326, 9.439, 12.13], [7.483, 1.285, 9.917], [0.434, 9.653, 5.759], [11.543, 8.111, 0.657], [13.555, 0.281, 6.97]], "Se": [[2.518, 6.223, 0.998], [7.21, 3.537, 13.377], [3.682, 9.291, 12.633], [13.569, 5.826, 5.095], [8.264, 3.593, 4.61], [1.871, 1.953, 4.484], [4.412, 0.788, 8.487], [5.661, 9.683, 2.022], [10.882, 4.271, 7.424], [4.25, 10.278, 5.806], [3.039, 6.979, 6.819], [5.076, 3.38, 5.979], [11.767, 11.176, 8.096]]}}, "run_times": ["melt and quench on a learned NEP in LAMMPS, and an anneal on PET-MAD-S 1.6, 6 runs (97 to 103 atoms): 898 to 1,710 s each on 4 vCPUs (AMD EPYC, Intel Xeon).", "r²SCAN+rVV10 relaxation in VASP, 6 runs (97 to 103 atoms): 378 to 1,705 s each on 16 vCPUs (AMD EPYC).", "r²SCAN response to a field in VASP, 4 runs (97 to 103 atoms): 1,575 to 2,744 s each on 16 vCPUs (AMD EPYC).", "r²SCAN+rVV10 force constants in VASP, 4 runs (97 to 103 atoms): 593 to 791 s each on 16 vCPUs (AMD EPYC).", "r²SCAN+rVV10 elastic constants in VASP, 6 runs (97 to 103 atoms): 781 to 1,662 s each on 16 vCPUs (AMD EPYC, Intel Xeon).", "HSE06 levels in VASP, 4 runs (97 to 103 atoms): 140 to 217 s each on 16 vCPUs (AMD EPYC, Intel Xeon).", "r²SCAN optical spectrum in VASP, 4 runs (97 to 103 atoms): 457 to 819 s each on 16 vCPUs (AMD EPYC, Intel Xeon)."]}